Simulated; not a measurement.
{"formula": "Ca2WO5", "space_group": "C2", "property": "surface energy and band edges", "of": {"face": "(0 0 1)", "termination": "O, with Ca at 0.31 Å beneath it as cut"}, "method": {"name": "r²SCAN on a slab, with HSE06 for the band edges that are marked so", "program": "dft", "known_error": "In our tests on ten faces, ionisation energies were on average 0.4 eV off in HSE06 and 0.8 in r²SCAN, and up to 1.1 and 1.7 too low (MgO), and seven faces' affinities 0.3 and 0.4 eV off on average, and up to 0.9 and 1.2; the surface energy is untested."}, "notes": ["The band edges are the crystal's own, and leave out the face's states in the gap.", "The cut breaks 8.9 Ca–O (2.26 Å) bonds per nm², for the two new faces together.", "The slab is bare and stoichiometric. A learned potential (PET-OMat) chose its cut and starting positions, from which r²SCAN relaxed it, with its middle held. A reconstruction may have been missed.", "The values leave out spin–orbit coupling.", "The remaining notes are on the crystal's structure and ground state.", "In a wide-gap oxide of Ti, V, Nb, Ta, Mo or W, the gap in r²SCAN is typically 0 to 15% below the measured edge of absorption, by our tests."], "caution": "The crystal's structure or ground state is in some doubt; see the notes after the results.", "values": {"surface_energy_J_per_m2": 0.68, "ionisation_energy_eV": 5.45, "electron_affinity_eV": 1.5, "ionisation_energy_hse06_eV": 6.19, "electron_affinity_hse06_eV": 1.14, "gap_at_face_eV": 3.76, "empty_surface_states_below_conduction_bottom_eV": 0.19, "tensile_surface_stress_averaged_over_directions_N_per_m": 0.4, "outer_atoms_move_out_from_slab_middle_A": {"O": -0.04}}, "structure": {"cell": {"a": 10.57, "b": 4.236, "c": 6.498, "beta": 124.25}, "sites": [["Ca", "4c", 0.1922, 0, 0.7394], ["W", "2a", 0, 0.0603, 0], ["O", "2a", 0, 0.4826, 0], ["O", "4c", 0.0452, 0.9809, 0.3191], ["O", "4c", 0.2107, -0.0008, 0.125]], "relaxed_in": "r²SCAN", "starting_structure": "a calculated one from the Alexandria database", "slab": {"atoms": 32, "thickness_A": 21.5, "surface_cell": {"a": 4.24, "b": 5.69, "gamma": 111.8}}}, "ground_state": {"method": "r²SCAN", "program": "dft", "energy_above_hull_meV_per_atom": 71, "magnetic_order": "none"}, "notes_on_the_results": {"notes": ["The remaining notes are on the crystal's structure and ground state.", "Another structure of this formula, one from the Materials Project in space group P2_1/c, lies 29 meV per atom below the crystal."]}, "run_times": {"this_property": ["The learned potential PET-OMat, first guess at the structure, which DFT may not use (8 atoms): 8 s on 4 vCPUs (AMD EPYC).", "The learned potential PET-OMat, screening and relaxations of candidate slabs, 4 runs (at most 128 atoms): from 34 s (1 face) to 7.0 min (14 faces) on 16 vCPUs, summing to 10 min.", "r²SCAN relaxation in a fixed cell, 6 runs (cell with vacuum): from 9 s (24 atoms, 16 k-points, 6 steps) to 78 s (80 atoms, 9 k-points, 9 steps) on 16 vCPUs, summing to 3.0 min.", "r²SCAN single point, 10 runs: from 8 s (8 atoms, 5×5×5 k-mesh) to 32 s (24 atoms, 25 k-points, cell with vacuum) on 4 vCPUs (AMD EPYC), summing to 3.0 min.", "r²SCAN single point, 10 runs: from 16 s (32 atoms, 25 k-points, cell with vacuum) to 5.7 min (80 atoms, 60 k-points, cell with vacuum) on 16 vCPUs (AMD EPYC), summing to 13 min.", "r²SCAN single point with band energies, 3 runs (cell with vacuum): from 41 s (32 atoms, 25 k-points, bands at 43 k-points) to 77 s (80 atoms, 9 k-points, bands at 13 k-points) on 16 vCPUs (AMD EPYC), summing to 2.7 min.", "r²SCAN single point with band energies, 2 runs (8 atoms, bands at 1 k-point): 6 s (45 k-points) and 7 s (75 k-points) on 4 vCPUs (AMD EPYC).", "HSE06 single point with band energies (8 atoms, 45 k-points, bands at 7 k-points): 12 s on 16 vCPUs (AMD EPYC).", "HSE06 single point, 3 runs (cell with vacuum): from 18 s (24 atoms, 9 k-points) to 52 s (48 atoms, 4 k-points) on 16 vCPUs (AMD EPYC), summing to 95 s.", "Together these used 8.5 vCPU-hours.", "These runs were for 5 cuts of its faces together."]}}